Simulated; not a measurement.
{"what": "The least recoil energy that knocks AlF off a surface, as in sputtering and in the ion step of plasma atomic layer etching", "surface": "bare Al(100), then modified (added F: 16 in the cell, or 12.6 per nm²)", "kick": "It's given to the group AlF, led by its Al, with ligands that it shared with its neighbours, along the outward normal. All its atoms get the same velocity, whereas a real collision usually hits one. Of a recoil of the Al alone, only 59% would be the motion of the group as a whole, so its threshold could be quite different.", "series": "Other records change the material, its ending, the modifier, its coverage, the kicked atoms or the angle.", "method": "Born–Oppenheimer molecular dynamics in plane-wave PAW DFT, with r²SCAN in VASP, a cutoff of 400 eV and no dipole correction. It has a shifted 2×2 mesh, Gaussian smearing of 0.2 eV, whose free energy it follows, and the PAW files Al and F.", "search": "The kicked atoms are given one common velocity, and the rest start still, at 0 K. Velocity Verlet moves them on VASP's forces, with no thermostat and a time step that keeps each move under about 0.1 Å. As bonds stretch, the electrons are solved again from spin-polarised starts, and a lower state is taken. A trial near the threshold then goes back to about where that state became the lower. The energy that it still gains is added to the outward motion of the kicked atoms and their ligands. A trial ends once the leading atom has turned back, or has come clear, with whatever it carries, by 2.5 Å more than the covalent radii's sum and at least 4 Å, or by 0.8 Å less once it's over the whole slab and pulled by under 0.2 eV/Å. One that does neither in 1.6 ps or 700 steps, or that nears the slab's next image, counts as not leaving. One that is clear counts as leaving if it has energy to spare. That is its kinetic energy along the normal, less the binding that remains and the numerical drift of the total energy, of which a hot molecule, or one with atoms that weren't kicked, is charged only its rise's share. The binding comes from the slab and the fragment calculated apart, each neutral and as it stands. Kicks are tried until one that takes it off and one that doesn't lie within 6%. That assumes that a stronger kick never does less, which can fail where the atom runs into others or can take them with it. Where that seemed likely, a weaker kick was tried too.", "limits": "This is one site and one direction, and counts only the first flight. What leaves is taken to be neutral, and the electrons stay in their lowest state that was found. Their total spin is free to change, which a real flight may be too quick for, and would then cost more. There are no vibrations, which would spread the threshold, and no spin–orbit coupling, which would lower it for a heavy open-shell atom. It isn't the ion energy at which sputtering begins, since an ion passes on only part of its energy, and that has to be turned outwards.", "check_against_measurements": "Three thresholds in r²SCAN were checked against electron-beam damage. A threshold's largest part is the energy to free an atom, which was checked by 24 elements' cohesive energies, without zero-point or spin–orbit terms. In r²SCAN those are a mean of 0.36 eV (6%) off, and the differences between elements 0.51 eV (25%), of which 94% have the right sign. The three thresholds meet the marks that were set beforehand, but those differences miss theirs, of 20%, so a comparison between elemental solids is rough. Al's own cohesive energy is 3.61 eV, 6.5% over the measured one (Kittel, 2005). Its bonds to other elements weren't checked.", "slab": "Al₈₀F₁₆, over 127 Å². The slab was cut from the bulk crystal, with 5 atomic layers. The lowest 2 are held at the bulk's places. The modified layer is the lowest, in r²SCAN+rVV10 in our DFT code, of those that learned potentials proposed after 30,862 trial structures. A plasma leaves a layer that is less ordered, and often thicker. Its lattice is r²SCAN+rVV10's, from our DFT code. Its free atoms were relaxed in r²SCAN in VASP, to a largest force of 0.04 eV/Å.", "threshold_in_r²SCAN": {"eV": 13.1, "between_eV": [12.84, 13.35], "found": "as the middle of those two kicks, to within 1.9%", "the_Al_leaves_just_above_it_as": "AlF", "ratio_to_the_frozen_removal_energy": 1.35}, "the_kicked_atoms": {"about": "In r²SCAN, before the kick. Bonds are judged by distance, up to 1.25 times the covalent radii's sum, but none is counted between a compound's cations, and only one for an H on a non-metal. Bader's charges scatter by about 0.1 e between like atoms.", "kicked_mass_Da": 46.0, "depth_of_the_Al_under_the_highest_atom_Å": 1.16, "bonds_to_the_rest_Å": {"Al–F": [1.82, 1.82, 1.82, 1.83, 1.83], "Al–Al": [2.82, 2.82], "F–Al": [1.91]}, "bonds_within_the_group_Å": {"Al–F": [1.82]}, "in_the_way": "Going straight, a kicked Al would pass 1.41 Å from F 46. They're 1.82 Å apart at rest, and their covalent radii sum to 1.78. So it probably has to squeeze past, and the threshold may not be a measure of its bonds alone.", "Bader_charges_e": {"the_kicked_Al": 2.56, "the_whole_group": 1.65, "mean_of_the_atoms_that_hold_it": {"Al": 1.86, "F": -0.89}}}, "frozen_removal_energy": {"about": "The energy to take the kicked atoms far away with every atom frozen, theirs and the slab's, as single points on the r²SCAN structure. The slab and the free atoms are each neutral, and each the lowest that a few starting spins led to. The other methods start from r²SCAN's electronic states, and only rVV10 has long-range dispersion. Nothing relaxes, so it's more than a desorption energy.", "eV": {"r²SCAN": 9.7, "r²SCAN+rVV10": 9.96, "PBEsol": 9.03, "RPBE": 7.4}, "the_methods": "agree that it costs energy", "spread_eV": 2.56, "spread_%_of_r²SCAN's": 26.4, "moments_in_r²SCAN_μB": {"free AlF": 0, "the slab that is left": 0.0}}, "trials_in_r²SCAN": [{"kick_eV": 12.84, "outcome": "the Al turned back", "after_fs": 145, "steps_calculated": 84, "highest_rise_of_the_group's_centre_Å": 4.4, "gained_by_changes_of_spin_state_eV": 0.04, "drift_of_the_total_energy_%_of_the_kick": 0.4}, {"kick_eV": 13.35, "outcome": "AlF leaves", "after_fs": 168, "steps_calculated": 96, "highest_rise_of_the_group's_centre_Å": 5.35, "kinetic_energy_along_the_normal_eV": 0.31, "binding_that_remains_eV": 0.19, "spare_eV": 0.18, "gained_by_changes_of_spin_state_eV": 0.03, "drift_of_the_total_energy_%_of_the_kick": -0.7}, {"kick_eV": 13.88, "outcome": "AlF leaves", "after_fs": 125, "steps_calculated": 96, "highest_rise_of_the_group's_centre_Å": 5.36, "kinetic_energy_along_the_normal_eV": 2.03, "binding_that_remains_eV": 0.13, "spare_eV": 1.84, "gained_by_changes_of_spin_state_eV": 0.17, "drift_of_the_total_energy_%_of_the_kick": 0.7}], "the_slowest_flight_that_left": {"about": "In r²SCAN, after the kick of 13.35 eV. The rise, the kinetic energy and the pull are along the normal, for the centre of mass of the kicked atoms with any ligands that hung on them, less any that have broken away. Their moment is that within the PAW spheres, which hold only part of it.", "columns": ["fs", "rise_Å", "kinetic_energy_eV", "the_cell's_potential_energy_eV", "pull_back_eV_per_Å", "moment_μB"], "rows": [[7.27, 0.53, 10.88, 2.22, 8.26, 0.0], [15.98, 1.05, 7.1, 3.1, 4.66, 0.0], [24.77, 1.5, 5.67, 3.71, 2.22, 0.0], [36.08, 2.03, 4.78, 5.65, 1.33, 0.0], [47.72, 2.54, 4.31, 6.64, 0.81, 0.25], [59.19, 3.01, 3.87, 5.83, 1.05, 0.32], [72.1, 3.51, 3.22, 6.18, 1.54, 0.32], [87.09, 4.02, 2.29, 7.04, 2.25, 0.31], [107.18, 4.54, 0.94, 8.97, 2.61, 0.24], [141.3, 5.03, 0.38, 9.48, 0.03, 0.0]], "hardest_pull_eV_per_Å": 8.51, "at_a_rise_of_Å": 0.61, "as_AlF_comes_clear": {"angle_from_the_normal_deg": 52, "kinetic_energy_of_its_sideways_motion_eV": 0.48, "kinetic_energy_of_its_rotation_and_vibration_eV": 0.86, "kinetic_energy_of_the_slab_eV": 2.52, "largest_move_of_an_atom_of_the_slab_Å": 1.44}}, "tests_of_the_method": {"The frozen removal energy in r²SCAN on a Γ-centred 3×3 mesh": {"eV": 9.58, "difference_eV": -0.12, "difference_%": -1.3}}, "structure": {"about": "In Å, with atoms counted from 0.", "cell": [[11.281, 0.0, 0.0], [0.0, 11.281, 0.0], [0.0, 0.0, 24.8]], "symbols": ["Al", "Al", "Al", "Al", "Al", "Al", "Al", "Al", "Al", "Al", "Al", "Al", "Al", "Al", "Al", "Al", "Al", "Al", "Al", "Al", "Al", "Al", "Al", "Al", "Al", "Al", "Al", "Al", "Al", "Al", "Al", "Al", "Al", "Al", "Al", "Al", "Al", "Al", "Al", "Al", "Al", "Al", "Al", "Al", "F", "F", "F", "Al", "Al", "Al", "Al", "Al", "Al", "Al", "Al", "Al", "Al", "Al", "Al", "F", "F", "F", "F", "Al", "Al", "Al", "Al", "Al", "Al", "Al", "Al", "Al", "Al", "Al", "Al", "F", "F", "F", "F", "Al", "Al", "Al", "Al", "Al", "Al", "Al", "Al", "Al", "Al", "Al", "Al", "F", "F", "F", "F", "F"], "positions": [[1.41, 1.41, 2.0], [1.41, 4.23, 2.0], [1.41, 7.051, 2.0], [1.41, 9.871, 2.0], [4.23, 1.41, 2.0], [4.23, 4.23, 2.0], [4.23, 7.051, 2.0], [4.23, 9.871, 2.0], [7.051, 1.41, 2.0], [7.051, 4.23, 2.0], [7.051, 7.051, 2.0], [7.051, 9.871, 2.0], [9.871, 1.41, 2.0], [9.871, 4.23, 2.0], [9.871, 7.051, 2.0], [9.871, 9.871, 2.0], [2.82, 2.82, 3.994], [2.82, 5.64, 3.994], [2.82, 8.461, 3.994], [2.82, 0.0, 3.994], [5.64, 2.82, 3.994], [5.64, 5.64, 3.994], [5.64, 8.461, 3.994], [5.64, 0.0, 3.994], [8.461, 2.82, 3.994], [8.461, 5.64, 3.994], [8.461, 8.461, 3.994], [8.461, 0.0, 3.994], [0.0, 2.82, 3.994], [0.0, 5.64, 3.994], [0.0, 8.461, 3.994], [0.0, 0.0, 3.994], [4.23, 4.229, 6.032], [7.055, 4.23, 6.079], [9.871, 4.229, 6.133], [1.405, 4.23, 6.079], [5.585, 5.639, 8.051], [8.374, 11.279, 8.134], [0.087, 5.639, 8.134], [2.875, -0.001, 8.051], [4.233, 2.819, 10.457], [6.754, 7.048, 10.204], [-1.409, 4.227, 11.76], [1.712, 7.048, 10.204], [-3.224, 4.228, 11.597], [-1.409, 5.638, 10.597], [-1.408, 2.818, 12.917], [4.23, 7.049, 6.032], [7.055, 7.05, 6.079], [9.871, 7.049, 6.133], [1.405, 7.05, 6.079], [5.585, 8.459, 8.051], [8.374, 14.099, 8.134], [0.087, 8.459, 8.134], [2.875, 2.819, 8.052], [4.233, 5.639, 10.457], [6.753, 9.868, 10.204], [-1.409, 7.048, 11.76], [1.712, 9.868, 10.204], [-3.225, 7.048, 11.597], [-1.409, 8.458, 10.597], [0.407, 7.048, 11.595], [-1.408, 5.638, 12.917], [4.23, 9.869, 6.032], [7.055, 9.87, 6.079], [9.871, 9.87, 6.133], [1.405, 9.87, 6.079], [5.585, 11.28, 8.051], [8.374, 16.919, 8.134], [0.087, 11.279, 8.134], [2.875, 5.639, 8.052], [4.233, 8.459, 10.457], [6.754, 12.689, 10.204], [-1.409, 9.868, 11.76], [1.712, 12.689, 10.204], [-3.225, 9.868, 11.597], [-1.409, 11.278, 10.597], [0.407, 9.868, 11.595], [-1.408, 8.459, 12.917], [4.23, 12.689, 6.032], [7.055, 12.69, 6.079], [9.871, 12.69, 6.133], [1.405, 12.69, 6.079], [5.585, 14.1, 8.051], [8.374, 19.74, 8.134], [0.087, 14.099, 8.134], [2.875, 8.459, 8.052], [4.233, 11.279, 10.457], [6.754, 15.509, 10.204], [-1.409, 12.688, 11.76], [1.712, 15.509, 10.204], [-3.224, 12.688, 11.597], [-1.409, 14.098, 10.597], [0.407, 12.689, 11.595], [-1.408, 11.279, 12.917], [0.407, 4.228, 11.595]], "held_atoms": [0, 1, 2, 3, 4, 5, 6, 7, 8, 9, 10, 11, 12, 13, 14, 15, 16, 17, 18, 19, 20, 21, 22, 23, 24, 25, 26, 27, 28, 29, 30, 31], "kicked_atoms": [42, 44], "direction_of_the_kick": [0, 0, 1], "moves_of_over_0.2_Å_by_the_end_of_the_trial_at_13.35_eV": {"Al 38": [-0.11, -0.02, 0.25], "Al 40": [-0.22, 0.0, -0.03], "Al 41": [0.23, -0.16, 0.47], "Al 42": [0.21, 0.03, 5.52], "Al 43": [-0.44, -0.14, 0.39], "F 44": [3.68, 0.01, 5.11], "F 45": [0.25, -0.22, 0.66], "F 46": [-0.44, -0.44, 1.17], "Al 55": [-0.22, 0.0, -0.03], "Al 57": [-0.04, -0.33, 0.64], "F 59": [0.02, -0.29, 0.4], "F 61": [-0.09, -0.17, 0.55], "F 62": [-0.44, 0.43, 1.2], "Al 72": [0.23, 0.16, 0.46], "Al 74": [-0.43, 0.15, 0.39], "F 75": [-0.16, 0.0, 0.14], "Al 85": [-0.11, 0.02, 0.24], "Al 88": [-0.21, 0.0, 0.0], "Al 89": [-0.05, 0.33, 0.64], "Al 90": [-1.12, 0.01, 0.9], "F 91": [0.01, 0.28, 0.39], "F 92": [0.22, 0.19, 0.63], "F 93": [-0.08, 0.18, 0.56], "F 95": [0.9, 0.0, 0.86]}}, "run_times": ["r²SCAN relaxation in VASP (96 atoms): 2,251 s on 32 vCPUs (AMD EPYC).", "single point in VASP (r²SCAN), 6 runs (94 to 96 atoms): 246 to 750 s each on 32 vCPUs (AMD EPYC, Intel Xeon).", "single points of a free atom or molecule in VASP, in several spin states (r²SCAN), 3 runs (2 atoms): 37 to 46 s each on 16 vCPUs (AMD EPYC, Intel Xeon).", "a leg of a r²SCAN trajectory in VASP, 9 runs (96 atoms): 4,651 to 9,939 s each on 32 vCPUs (AMD EPYC).", "single points in VASP (r²SCAN, r²SCAN+rVV10, PBEsol, RPBE), 2 runs (94 to 96 atoms): 290 to 677 s each on 32 vCPUs (AMD EPYC).", "single points of a free atom or molecule in VASP, in several spin states (r²SCAN, r²SCAN+rVV10, PBEsol, RPBE) (2 atoms): 59 s on 16 vCPUs (Intel Xeon).", "r²SCAN single point in VASP, with Bader's charges by critic2 (96 atoms): 252 s on 32 vCPUs (AMD EPYC)."]}